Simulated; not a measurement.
{"formula": "Na2Ti2As2O", "space_group": "I4/mmm", "property": "a calculation that gave no result", "of": {"calculation": "a fit to the energies of spin orders", "settings": {"transition": "Néel"}}, "method": {"name": "a fit to the energies of spin orders, for the crystal as relaxed in r²SCAN", "program": "The DFT code for the ground state"}, "notes": ["The remaining notes are on the crystal's structure and ground state.", "r²SCAN can choose the wrong magnetic order, or give one to a crystal that really has none."], "caution": "The crystal's structure or ground state is in some doubt; see the notes after the results.", "structure": {"cell": {"a": 4.065, "c": 15.22}, "sites": [["Na", "4e", 0, 0, 0.1811], ["Ti", "4c", 0, 0.5, 0], ["As", "4e", 0, 0, 0.3818], ["O", "2a", 0, 0, 0]], "relaxed_in": "r²SCAN", "starting_structure": "a calculated one from the Materials Project"}, "ground_state": {"method": "r²SCAN", "program": "dft", "energy_above_hull_meV_per_atom": 0, "magnetic_order": "antiferromagnetic"}, "notes_on_the_results": {"notes": ["The calculation in r²SCAN gave no ordering temperature. The couplings were to be fitted to the energies of collinear orders. 16 runs were made, in cells of up to 28 atoms, of which 5 are left out, for moments that changed their sizes or directions. The k-meshes have 45 to 147 points. The order's distortion, which is averaged out of the structure, is left out of these runs too. It lowers the calculated order, so the model can understate that order's stability and its ordering temperature. That leaves too few to fix the couplings, so there are no values. Spins that turn over or change size with their order don't follow a Heisenberg model.", "The remaining notes are on the crystal's structure and ground state.", "In its magnetic order, a distortion shifts atoms by up to 0.03 Å, which is averaged out in the structure that is given.", "Without a U, the gap in r²SCAN of a compound with moments on an open d shell can be several times too narrow."]}, "run_times": {"this_calculation": ["r²SCAN single point, 9 runs (28 atoms, spin-polarised): from 9 s (45 k-points) to 32 s (48 k-points) on 16 vCPUs, summing to 2.7 min.", "r²SCAN single point, 12 runs (spin-polarised): from 16 s (7 atoms, 147 k-points) to 37 s (14 atoms, 72 k-points) on 4 vCPUs (Intel Xeon), summing to 4.9 min.", "Together these used 63 vCPU-minutes."]}}